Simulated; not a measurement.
{"formula": "KHg2InF8", "space_group": "P-1", "property": "spin–orbit splittings at the band edges", "method": {"name": "r²SCAN with spin–orbit coupling", "program": "dft", "known_error": "In our tests on 11 semiconductors with no atom heavier than tellurium, r²SCAN's split-off energies were typically 5% under the measured ones (in Carrier and Wei, arXiv:cond-mat/0403409), while its gaps are usually too narrow, and its spin splittings have had only one test against measurement (Sakano et al., arXiv:1205.3005)."}, "notes": ["The bands, and so the gap, were made self-consistent with spin–orbit coupling, with no atom moved.", "The crystal has an inversion, which with time reversal keeps every level twofold, so no band's spins are split.", "Coordinates of k are in the reciprocal axes of the conventional cell.", "The remaining notes are on the crystal's structure and ground state.", "The gap of a halide in r²SCAN is typically 25 to 35% too narrow, by our tests."], "structure": {"cell": {"a": 4.257, "b": 5.514, "c": 7.699, "alpha": 93.95, "beta": 89.15, "gamma": 94.69}, "sites": [["K", "1a", 0, 0, 0], ["Hg", "2i", 0.4914, 0.4872, 0.7484], ["In", "1b", 0, 0, 0.5], ["F", "2i", 0.0537, 0.7593, 0.2794], ["F", "2i", 0.0368, 0.7513, 0.6866], ["F", "2i", 0.4489, 0.2264, 0.5216], ["F", "2i", 0.5168, 0.2683, 0.0318]], "relaxed_in": "r²SCAN", "starting_structure": "a calculated one from the Alexandria database"}, "values": {"r²SCAN_gap_without_the_coupling_eV": 2.59, "r²SCAN_gap_with_the_coupling_eV": 2.5, "valence_top_at": "zone-boundary point k = (0.5, 0, 0.5)", "conduction_bottom_at": "Γ", "valence_spin_splitting_meV": 0, "valence_spin_splitting_coefficient_α_eV_Å": 0, "conduction_spin_splitting_meV": 0, "conduction_spin_splitting_coefficient_α_eV_Å": 0}, "ground_state": {"method": "r²SCAN", "program": "dft", "energy_above_hull_meV_per_atom": 47, "magnetic_order": "none"}, "notes_on_the_results": {"notes": ["Without the coupling, neither edge is a threefold level that lies clear of the other bands, so no split-off energy is given."]}, "run_times": {"this_property": ["r²SCAN+SOC single point with band energies (12 atoms, 60 k-points, with a search for the band edges over many further k-points): 25 s on 16 vCPUs (Intel Xeon)."]}}